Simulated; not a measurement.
{"formula": "Ir2Te3", "space_group": "R-3c", "property": "band gap", "method": {"name": "HSE06, without phonons or spin–orbit coupling, but for the values that name the coupling", "program": "dft", "known_error": "In our tests on nine compounds of Pd, Pt or Ir without moments, none an oxide, fluoride or chloride, HSE06 missed the measured gap by 0.3 eV on average, either way."}, "notes": ["In our tests on eight semiconductors of Ru or Ir, HSE06's gaps were 0.3 eV wider than measured on average, and r²SCAN's were the nearer in six.", "The change that spin–orbit coupling makes to the gap is from HSE06 made self-consistent with it.", "Coordinates of k are in the reciprocal axes of the conventional cell."], "caution": "Some of these results are doubtful; see the notes after them.", "values": {"band_gap_eV": 0.13, "gap_type": "indirect", "valence_top_at": "Γ", "conduction_bottom_at": "zone-boundary point k = (0, 0.5, 1)", "least_direct_gap_eV": 0.58, "least_direct_gap_at": "Γ", "band_gap_with_spin_orbit_eV": 0.0}, "structure": {"cell": {"a": 6.757, "c": 17.682}, "sites": [["Ir", "12c", 0, 0, 0.1478], ["Te", "18e", 0.2965, 0, 0.25]], "relaxed_in": "r²SCAN", "starting_structure": "a calculated one from the Open Quantum Materials Database"}, "ground_state": {"method": "r²SCAN", "program": "dft", "energy_above_hull_meV_per_atom": 55, "band_gap_eV": 0.0, "band_gap_with_spin_orbit_eV": 0.0, "magnetic_order": "none"}, "notes_on_the_results": {"notes": ["With the coupling, any gap is under 0.05 eV.", "The remaining notes are on the crystal's structure and ground state.", "Another structure of this formula, one built by analogy with a form of Ir₂S₃, in space group Pbcn, lies 7 meV per atom below the crystal.", "The ground state's bands, in r²SCAN, touch or overlap only slightly, and that functional can close a real gap.", "Spin–orbit coupling takes the ground state's density of states at the Fermi level from 0.05 to 0.08 per eV per atom."]}, "run_times": {"this_property": ["HSE06 single point with band energies, 2 runs (10 atoms, 4×4×4 k-mesh): 51 s (bands at 2 k-points) and 61 s (bands at 3 k-points) on 16 vCPUs (Intel Xeon).", "HSE06 single point (10 atoms, 4×4×4 k-mesh): 34 s on 16 vCPUs (Intel Xeon).", "HSE06+SOC single point (10 atoms, 4×4×4 k-mesh): 4.7 min on 16 vCPUs (Intel Xeon).", "Together these used 1.9 vCPU-hours."]}}